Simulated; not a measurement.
{"formula": "Rb4NbO4", "space_group": "I-4", "property": "magnetic ground state among collinear orders", "method": {"name": "r²SCAN+rVV10", "program": "dft", "known_error": "On oxides and halides that come out as metals without a U in our tests, it told rightly whether a magnet has a net moment or is an antiferromagnet in 25 of 44, and gave moments to 32 of 38 that have no magnetic order. Its competing phases and elements may have used any of our builds. Put on one zero, their energies agreed within 0.13 meV per atom in nine of ten, but about one magnetic run in fifty ended in another state."}, "notes": ["The polarisation is averaged over about 0.1 eV.", "Without a U, r²SCAN+rVV10 can turn an insulating oxide or halide with moments into a metal."], "caution": "Some of these results are doubtful; see the notes after them.", "values": {"magnetic_order": "ferromagnetic", "kind_of_order_is_decided_in_this_method": false, "net_moment_μB_per_formula_unit": 0.71, "magnetisation_T": 0.031, "spin_polarisation_at_fermi_level_percent": 49, "list_of_orders": [{"order": "parallel spins", "energy_meV_per_magnetic_atom": -13.1}, {"order": "no moments", "energy_meV_per_magnetic_atom": 0}]}, "structure": {"cell": {"a": 9.432, "c": 5.95}, "sites": [["Rb", "8g", 0.1228, 0.267, 0.4612], ["Nb", "2a", 0, 0, 0], ["O", "8g", 0.0789, 0.8597, 0.1808]], "relaxed_in": "r²SCAN+rVV10", "starting_structure": "a calculated one, made by putting other elements into a structure from the Materials Project or the Crystallography Open Database and relaxing it with the learned potential PET-OMat"}, "ground_state": {"method": "r²SCAN+rVV10", "program": "dft", "energy_above_hull_meV_per_atom": 91}, "notes_on_the_results": {"notes": ["By their coarse meshes of k-points, the list's energies can be several meV off.", "The magnetic order is undecided, since no order with opposed spins was tried. The values are for parallel spins. The moment lies between the atoms. DFT often gives a metal weak moments that the real one lacks, so this one's may not be real.", "This is the lowest state found from two collinear starts. The list's distances and energies, per Rb, are from rougher runs with fewer k-points, on the structure relaxed from parallel spins. With the full k-points, and relaxed only where that promised a gain, the best other state lies 11.5 meV per Rb higher. Most of the moment lies outside the spheres of the atoms that count as magnetic, so these energies aren't couplings between those atoms' spins.", "It isn't a half-metal: the majority spin has a gap of 0.56 eV, but the Fermi level lies 0.14 eV below it."]}}